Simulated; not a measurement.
{"formula": "KBO2", "space_group": "R-3c", "property": "relaxed structure and ground state", "method": {"name": "PBE", "program": "VASP 6.6.1", "in_general": "The crystal is relaxed with density functional theory in VASP, a plane-wave PAW code, using PBE, a GGA functional, with spin. DFT starts from a learned potential's guess (PET-MAD or PET-OMat) where that lies near the starting structure, and from the starting structure too where the guess goes far. A few collinear magnetic orders are tried wherever a moment survives, and the relaxation keeps the starting symmetry unless such an order lowers it. All this is at 0 K, for perfectly ordered crystals, without zero-point energy, spin–orbit coupling, a Hubbard U or long-range dispersion forces. VASP gives the energies, forces and stresses, and our own optimiser moves the atoms and the cell, with the stress corrected for the finite cutoff."}, "structure": {"cell": {"a": 12.861, "c": 7.537}, "sites": [["K", "18e", 0.4398, 0, 0.25], ["B", "18e", 0.113, 0, 0.25], ["O", "18e", 0.2158, 0, 0.25], ["O", "18e", 0.8917, 0, 0.25]], "relaxed_in": "PBE", "starting_structure": "a measured one from the Crystallography Open Database", "before_relaxation": {"space_group": "R-3c", "cell": {"a": 12.76, "c": 7.34}, "sites": [["K", "18e", 0.4387, 0, 0.25], ["B", "18e", 0.1111, 0, 0.25], ["O", "18e", 0.2157, 0, 0.25], ["O", "18e", 0.8916, 0, 0.25]]}}, "values": {"volume_Å3_per_atom": 14.99, "density_g_per_cm3": 2.27, "formation_energy_eV_per_atom": -2.297, "band_gap_eV": 4.13, "least_direct_gap_eV": 4.13, "magnetic_order": "none"}, "measured": ["Measured at an unlisted temperature: a = 12.760 Å and c = 7.340 Å (Schneider and Carpenter, Acta Crystallographica B 26, 1189, 1970; COD 2106433). The relaxed volume is 4.3% larger. In the measured cell, the relaxed fractional coordinates put every atom within 0.03 Å of its measured place."], "notes_on_the_results": {"notes": ["Relaxed KBO₂: space group R-3c, 24 atoms in the primitive cell, 14.99 Å³ per atom, 2.27 g/cm³", "Neighbours: K has 7 O at 2.80 to 2.90 Å. B has 3 O (1 at 1.32 and 2 at 1.42 Å). O1 has 1 B at 1.32 Å and 5 K (2 at 2.82, 1 at 2.88 and 2 at 2.90 Å). O2 has 2 B at 1.42 Å (124° apart) and 2 K at 2.80 Å. The shortest K–B distance is 3.14 Å and K–K 3.46 Å.", "Formation energy: −2.297 eV per atom, from bcc K (space group Im-3m), α-rhombohedral B (space group R-3m) and O₂ molecules.", "Magnetism: no moments survive from a start with parallel spins.", "Band gap (PBE): 4.13 eV, direct, at Γ."]}, "run_times": {"this_calculation": ["VASP, PBE single point, 2 runs (24 atoms): 44 s (3×3×3 k-mesh, spin-polarised, light settings) and 77 s (4×4×4 k-mesh) on 32 vCPUs.", "The learned potential PET-OMat, finite-difference Hessian to precondition DFT's relaxation (24 atoms): 9 s on 4 vCPUs (Intel Xeon).", "VASP, PBE relaxation (24 atoms, 3×3×3 k-mesh, 4 steps): 3.3 min on 32 vCPUs (AMD EPYC).", "VASP, PBE single point with band energies (24 atoms, 3×3×3 k-mesh, bands at 53 k-points): 2.2 min on 32 vCPUs (Intel Xeon).", "Together these used 4.0 vCPU-hours."]}}